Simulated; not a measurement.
{"formula": "BaSrHfSnO6", "space_group": "F-43m", "property": "band gap under pressure", "method": {"name": "r²SCAN, from cells of slightly less and more volume with the shape and atoms relaxed, at 0 K", "program": "dft", "known_error": "In our tests of r²SCAN on nine mostly stiff crystals without moments, the gap's dE/d ln V was on average 1.0 eV from the measured one and its dE/dP 7 meV per GPa, though a soft crystal's error per GPa can be many times that."}, "notes": ["The slopes leave out spin–orbit coupling, which can change them.", "The remaining notes are on the crystal's structure and ground state.", "The gap in r²SCAN is typically 20 to 30% too narrow, by our tests."], "values": {"gap_slope_with_pressure_meV_per_GPa": 73.9, "gap_slope_with_log_volume_eV": -12.5, "least_direct_gap_slope_with_log_volume_eV": -12.5, "hydrostatic_bulk_modulus_GPa": 169}, "structure": {"cell": {"a": 8.242}, "sites": [["Ba", "4a", 0, 0, 0], ["Sr", "4b", 0.5, 0.5, 0.5], ["Hf", "4c", 0.25, 0.25, 0.25], ["Sn", "4d", 0.75, 0.75, 0.75], ["O", "24g", -0.0008, 0.25, 0.25]], "relaxed_in": "r²SCAN", "starting_structure": "a calculated one from the Materials Project"}, "ground_state": {"method": "r²SCAN", "program": "dft", "energy_above_hull_meV_per_atom": 19, "band_gap_eV": 4.88, "band_gap_with_spin_orbit_eV": 4.88, "magnetic_order": "none"}, "notes_on_the_results": {"notes": ["With 2% less and more volume (steps of 0.02 in ln V), and the shape and atoms relaxed, the pressure changes by +3.53 and −3.22 GPa, which is a bulk modulus of 169 GPa.", "The r²SCAN gap changes by +251 meV when squeezed and by −248 meV when stretched, so dE/d ln V is −12.47 eV and dE/dP is 73.9 meV per GPa.", "The gap stays direct, so the least direct gap has nearly the same slope."]}, "run_times": {"this_property": ["r²SCAN relaxation in a fixed cell, 3 runs (10 atoms, 7×7×7 k-mesh): from 14 s (1 step) to 22 s (3 steps) on 4 vCPUs (AMD EPYC), summing to 58 s.", "r²SCAN single point with band energies, 3 runs (10 atoms, 4×4×4 k-mesh, bands at 22 k-points): 11 s each on 4 vCPUs (AMD EPYC), summing to 33 s.", "Together these used 6.1 vCPU-minutes."]}}